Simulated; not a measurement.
{"formula": "KLiInAs2", "space_group": "C2/m", "property": "Bader charges", "method": {"name": "r²SCAN+rVV10, with Bader's analysis of the density", "program": "our DFT code", "known_error": "In our tests on over 100 crystals, our DFT code's and VASP's mean charges of an element differed by 0.01 e in the median, and by about 0.3 e at most, in perchlorates, where our DFT code's match a calculation with all the electrons."}, "notes": ["Sites are numbered by element in the order of the structure's list, and are given only where an element's atoms differ by 0.05 e or more.", "A Bader charge is not an oxidation state: in a salt it's usually smaller, and in an alloy it also counts how the atoms share the space.", "Our own script averages the atoms' charges, and gives any maximum of the density on a bond between two like atoms of a non-metal or metalloid to those atoms."], "caution": "The crystal's structure or ground state is in some doubt; see the notes after the results.", "structure": {"cell": {"a": 13.698, "b": 4.539, "c": 8.642, "beta": 112.3}, "sites": [["K", "4i", 0.2062, 0, 0.1521], ["Li", "4i", 0.3495, 0, 0.5666], ["In", "4i", 0.0127, 0, 0.7025], ["As", "4i", 0.1598, 0, 0.5778], ["As", "4i", 0.4553, 0, 0.1021]], "relaxed_in": "r²SCAN+rVV10", "starting_structure": "a calculated one from the Alexandria database"}, "values": {"mean_charges_e": {"K": 0.77, "Li": 0.87, "In": 0.63, "As": -1.13}, "charges_of_unlike_sites_e": {"As1": -1.42, "As2": -0.85}, "mean_basin_volumes_Å3": {"K": 21.5, "Li": 3.9, "In": 24.3, "As": 37.2}}, "ground_state": {"method": "r²SCAN+rVV10", "program": "our DFT code", "energy_above_hull_meV_per_atom": 39, "magnetic_order": "none"}, "notes_on_the_results": {"notes": ["The remaining notes are on the crystal's structure and ground state.", "In r²SCAN+rVV10, a gap as narrow as this crystal's is often half the real one, or less."]}, "run_times": {"this_property": ["Our DFT code, r²SCAN+rVV10 single point with Bader charges (10 atoms, 200 k-points): 10 s on 16 vCPUs (Intel Xeon)."]}}